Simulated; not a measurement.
{"formula": "TlLaZnSe3", "space_group": "Cmcm", "property": "refractive index and optical absorption", "method": {"name": "r²SCAN+rVV10 by independent particles, moved to HSE06's gap, without excitons, local fields, phonons or spin–orbit coupling", "program": "dft", "known_error": "In our tests on 54 crystals with direct gaps over 1.2 eV, it missed the refractive index measured below the gap by 3% on average, while Abbe numbers were about a quarter too high, and absorption near the edge was often only half the measured."}, "notes": ["If p, d or f levels of Tl form a band edge, spin–orbit coupling mixes them, which can shrink the spread between polarisations. r²SCAN+rVV10 misplaces the f levels of La, so the transitions from or to them are unreliable.", "The onsets share the error of HSE06's gap. In our tests on 150 semiconductors to which it gave 1 to 4 eV, HSE06 missed the measured gap by 0.3 eV on average, and was up to about 1 eV too narrow in ionic ones.", "Coordinates of k are in the reciprocal axes of the conventional cell.", "The remaining notes are on the crystal's structure and ground state.", "The gap in r²SCAN+rVV10 is typically 20 to 30% too narrow, by our tests."], "caution": "Some of these results are doubtful; see the notes after them.", "structure": {"cell": {"a": 4.253, "b": 14.16, "c": 11.435}, "sites": [["Tl", "4c", 0, 0.2511, 0.25], ["La", "4a", 0, 0, 0], ["Zn", "4c", 0, 0.5394, 0.25], ["Se", "4c", 0, 0.9352, 0.25], ["Se", "8f", 0, 0.3641, 0.5739]], "relaxed_in": "r²SCAN+rVV10", "starting_structure": "a calculated one from the Open Quantum Materials Database"}, "values": {"refractive_index_at_long_wavelengths": 2.61, "electronic_permittivity": 6.84, "refractive_index_at_589_nm": 2.84, "refractive_index_at_589_nm_by_polarisation": {"along a": 2.91, "along b": 2.8, "along c": 2.79}, "birefringence_at_long_wavelengths": 0.102, "birefringence_at_589_nm": 0.119, "abbe_number": null, "onset_of_direct_absorption_at_1_per_μm_eV": 2.65, "onset_above_band_gap_eV": 0.1, "onset_of_direct_absorption_at_10_per_μm_eV": 3.41, "direct_absorption_at_589_nm_per_μm": 0, "efficiency_of_an_ideal_solar_cell_0.5_μm_thick_by_direct_absorption_percent": 8.9}, "ground_state": {"method": "r²SCAN+rVV10", "program": "dft", "energy_above_hull_meV_per_atom": 42, "magnetic_order": "none"}, "notes_on_the_results": {"notes": ["Every transition is moved up by 0.42 eV, which makes the least direct gap 2.57 eV, as in HSE06. The band gap in HSE06 is 2.55 eV, and without phonons nothing is absorbed between the two.", "The transition across r²SCAN+rVV10's least direct gap, at a point near k = (0, 0.54, 0), is allowed: its Kane energy 2|p|²/m is 1.14 eV, as a mean over polarisations (0.00 along a, 3.4 along b and 0.00 along c).", "Some polarisation reaches 1 per μm at 2.58 eV, and at 3.12 eV all of them do, a spread of 0.54 eV. By axis, it is first reached at 2.98 eV along a, 2.58 eV along b and 3.12 eV along c.", "Up to 10 eV, the mean ε₂, smoothed by 0.1 eV, has a peak of 16 at 5.0 eV.", "The mean index rises by 0.2266 from 656 to 486 nm, for an Abbe number of 8.1, which doesn't count, since the crystal absorbs at or near those wavelengths.", "Sunlight (AM1.5G) offers 5.6 mA/cm² above the band gap of 2.55 eV, of which a film 500 nm thick on a mirror, with no reflection at its front, absorbs 4.3. With only the radiative loss of a perfect absorber with that gap, a film's efficiency would be 8.9%.", "Spin–orbit coupling, which is left out, narrows the least direct gap by 0.09 eV, and may move the onsets by as much."]}, "run_times": {"this_property": ["HSE06 single point with band energies (12 atoms, 24 k-points, bands at 7 k-points): 20 s on 16 vCPUs (AMD EPYC).", "r²SCAN+rVV10 single point with independent-particle optics (12 atoms, 81 k-points, 170 bands, k·p interpolation between the k-points): 2.8 min on 4 vCPUs (Intel Xeon).", "r²SCAN+rVV10 single point with independent-particle optics (12 atoms, 81 k-points, 1 k-point for the optics, 47 empty bands): 79 s on 4 vCPUs (Intel Xeon).", "Together these used 22 vCPU-minutes."]}}